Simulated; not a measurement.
{"material": "amorphous Ti₇₆La₂₄ oxide", "family": "optical oxide films and glasses", "design": {"base": "Ti", "second": "La", "second_percent": 24, "third": null, "third_percent": 0, "fourth": null, "fourth_percent": 0}, "nominal_atomic_percent": {"La": 8.33, "O": 65.28, "Ti": 26.39}, "method": "The learned potential PET-MAD-S 1.6 cooled 6 melts of about 98 atoms (starting temperature 3200 to 3800 K) at 71 to 83 K/ps, with its pressure corrected to DFT's, to 45% of their starting temperature, and then to 300 K in a few ps. r²SCAN+rVV10 then relaxed each glass's atoms and volume at 0 K. Springs kept the hot anions from pairing. So fast a quench leaves more disorder than a real glass has, and the composition may really crystallise or unmix. VASP then calculated the cells in r²SCAN+rVV10 at one k-point, without spin. A cell counts as relaxed if no force is over 0.15 eV/Å. A learned potential proposes how the ions follow a strain or a field, and directions in which it slides are pinned. That can leave one cell's modulus a fifth too high. The moduli are Voigt's averages, an upper bound. Neighbours are counted within 1.32 times the cation's usual distance to its three nearest anions, and their means are over the cations. The mean bond length averages each kind of bond's median. The formation energy is from the elements' crystals and molecules, whose runs had their own cutoff and k-meshes, with no correction. The electrons' responses are plain r²SCAN's. The spectrum is of independent electrons on a finer mesh, with the empty bands raised by HSE06's shift. Tauc's line is fitted where α is 30,000 to 200,000 per cm, and no gap is given where it ends well below the cells' lowest transitions. The index is at 633 nm, from ε∞ in a finite field, with that spectrum's dispersion.", "check_against_measurements": {"summary": "Against measurements on dense films and bulk glasses of oxides and oxynitrides, this method's mean error, and its root-mean-square error in a change, were: density 1% low and 5% (45 cases); Young's modulus 18% low and 21% (29 cases); index 1% high and 3% (34 cases); dielectric constant κ 3% low and 37% (76 cases); Tauc gap 13% low and 23% (31 cases, and 1 with no value). Over amorphous materials of all sorts, they were 1% high and 2% for 50 bond lengths, and 1% high and 13% for 53 coordination numbers. No formation energy or thermal conductivity was compared.", "properties": {"density": {"bar": "met", "least_change_taken_as_resolved": "12%"}, "Young's modulus": {"bar": "missed, with an error in a change of 21% (23% among films), against a bar of 11% and 64% for predicting no change", "least_change_taken_as_resolved": "26%"}, "refractive index": {"bar": "missed, with an error in a change of 4.1% among films, against a bar of 3.5% and 19% for predicting no change", "least_change_taken_as_resolved": "7%"}, "dielectric constant κ": {"bar": "missed, with an error in a change of 37% (45% among films), against a bar of 15% and 90% for predicting no change", "least_change_taken_as_resolved": "57%"}, "Tauc gap": {"bar": "missed, with an error in a change of 23%, against a bar of 9% and 39% for predicting no change", "least_change_taken_as_resolved": "26%"}, "mean bond length": {"bar": "missed, with an error in a change of 2.7% among films, against a bar of 2% and 22% for predicting no change", "least_change_taken_as_resolved": "4%"}, "mean coordination number": {"bar": "missed, with an error in a change of 13% (15% among films), against a bar of 10% and 69% for predicting no change", "least_change_taken_as_resolved": "17%"}}}, "density_g_per_cm3": {"mean": 4.59, "standard_error": 0.031, "cells": 6}, "youngs_modulus_gpa": {"mean": 103.241, "standard_error": 4.267, "cells": 5}, "refractive_index": {"mean": 2.265, "standard_error": 0.008, "cells": 4}, "static_dielectric_constant": {"mean": 26.091, "standard_error": 0.8, "cells": 4}, "tauc_gap_ev": {"mean": 4.209, "standard_error": 0.036, "cells": 4}, "mean_coordination": {"mean": 6.078, "standard_error": 0.051, "cells": 6}, "mean_bond_length_angstrom": {"mean": 2.117, "standard_error": 0.003, "cells": 6}, "formation_energy_ev_per_atom": {"mean": -3.455, "standard_error": 0.006, "cells": 6}, "reuss_lower_bound_on_youngs_modulus_gpa": 82.21, "neighbours": {"La": {"O": {"number": 8.146, "median_distance_angstrom": 2.526}}, "O": {"La": {"number": 1.018, "median_distance_angstrom": 2.526}, "Ti": {"number": 2.211, "median_distance_angstrom": 1.929}}, "Ti": {"O": {"number": 5.442, "median_distance_angstrom": 1.929}}}, "spectrum": {"note": "Near and below the gap it includes the defect states that so fast a quench leaves.", "photon_energy_ev": [3.2, 3.7, 4.2, 4.7, 5.2, 5.7, 6.2, 6.7, 7.2], "epsilon_2": [0.0, 0.0, 0.024, 0.885, 3.245, 5.47, 5.999, 5.712, 5.504]}, "notes_on_the_results": {"remarks": ["Cell 3 gave no elastic constants. They came out unstable, which this method's noise can cause.", "HSE06's highest filled and lowest empty levels at Γ, which may be a defect's, lie 4.17, 4.17, 4.30, 4.26 eV apart in the cells. It puts the six levels on each side of the gap 1.18 eV further apart, on average, than r²SCAN does.", "Tauc's line is fitted to the cells' mean r²SCAN spectrum of independent electrons, raised by that much, where α is 30,000 to 200,000 cm⁻¹. α first reaches 10,000 cm⁻¹ at 4.35 eV and 100,000 cm⁻¹ at 4.80 eV.", "The cells' own indices are 2.280, 2.277, 2.245, 2.258, and those cells' mean density is 4.581 g/cm³."]}, "run_times": ["melt and quench on the learned potential PET-MAD-S 1.6 (with VASP's single points, to correct its pressure), 6 runs (98 atoms): 7,545 to 11,417 s each on 4 vCPUs (AMD EPYC).", "r²SCAN+rVV10 relaxation in VASP, 6 runs (98 atoms): 342 to 1,511 s each on 16 vCPUs (AMD EPYC, Intel Xeon).", "r²SCAN response to a field in VASP, 4 runs (98 atoms): 1,563 to 3,011 s each on 16 vCPUs (AMD EPYC, Intel Xeon).", "r²SCAN+rVV10 force constants in VASP, 4 runs (98 atoms): 819 to 1,510 s each on 16 vCPUs (AMD EPYC, Intel Xeon).", "r²SCAN+rVV10 elastic constants in VASP, 5 runs (98 atoms): 1,342 to 3,623 s each on 16 vCPUs (AMD EPYC, Intel Xeon).", "HSE06 levels in VASP, 4 runs (98 atoms): 226 to 562 s each on 16 vCPUs (AMD EPYC, Intel Xeon).", "r²SCAN optical spectrum in VASP, 4 runs (98 atoms): 902 to 1,670 s each on 16 vCPUs (AMD EPYC).", "r²SCAN+rVV10 elastic constants in VASP, with no result: 3,242 s on 16 vCPUs (AMD EPYC)."]}